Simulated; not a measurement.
{"formula": "Y6Ir5Al7", "space_group": "P6_3/mcm", "property": "relaxed structure and formation energy", "method": {"name": "r²SCAN", "program": "dft", "known_error": "On alloys and other crystals with few anions or none in our tests, it missed measured formation enthalpies by 0.05 eV per atom and volumes by 1.5% on average. Its competing phases and elements may have used any of our builds. Put on one zero, their energies agreed within 0.13 meV per atom in nine of ten, but about one magnetic run in fifty ended in another state."}, "notes": ["A learned potential took the relaxation's first steps, and DFT finished it. No distortion of lower symmetry was looked for, except any that an order of spins or orbitals brings, so the crystal may be unstable against one.", "The values with spin–orbit coupling rest on a further run, with no atom moved. All the others leave it out.", "The hull is built from a list of measured and predicted phases of these elements, in the same method. Most of those were relaxed by a learned potential and then loosely by DFT, which in a few left the potential's cell as it was.", "In our tests the cohesive energies of 22 transition metals missed by 0.4 eV per atom on average, and a compound carries its elements' errors in proportion.", "The states at the Fermi level are averaged over about 0.1 eV.", "A label such as Ir1 counts that element's sites, in the structure's order.", "The formation energy is relative to hcp Y (ferromagnetic in r²SCAN, unlike the real metal; the moments lower that metal by about 40 meV per Y atom), fcc Ir and fcc Al.", "Our list of phases has no other structure of this formula, so none was compared."], "values": {"formation_energy_eV_per_atom": -0.984, "energy_above_hull_meV_per_atom": 0, "cohesive_energy_eV_per_atom": 5.73, "band_gap_eV": 0.0, "states_at_fermi_level_per_eV_per_atom": 0.46, "unenhanced_sommerfeld_coefficient_mJ_per_K2_per_mol_of_atoms": 1.09, "density_g_per_cm3": 8.45, "volume_Å3_per_atom": 18.39, "magnetic_order": "none", "formation_energy_with_spin_orbit_eV_per_atom": -0.983, "band_gap_with_spin_orbit_eV": 0.0, "states_at_fermi_level_with_spin_orbit_per_eV_per_atom": 0.46, "dimensions_of_bonding": 3, "is_polar": false, "nearest_neighbours_Å": {"Ir–Al": 2.65, "Y–Ir": 2.98}, "neighbours": {"Y": "5 Ir (1 at 2.98, 2 at 3.14 and 2 at 3.23 Å), 7 Al at 3.08 to 3.28 Å and 4 Y (2 at 3.24, 1 at 3.30 and 1 at 3.43 Å)", "Ir1": "6 Al at 2.65 Å and 6 Y at 3.23 Å [icosahedron]", "Ir2": "4 Al (2 at 2.65 and 2 at 2.70 Å), 2 Ir at 2.87 Å and 6 Y (2 at 2.98 and 4 at 3.14 Å) [icosahedron]", "Al1": "6 Ir at 2.70 Å and 6 Y at 3.13 Å [icosahedron]", "Al2": "3 Ir at 2.65 Å, 3 Al (2 at 2.72 and 1 at 2.79 Å) and 6 Y (2 at 3.08, 2 at 3.16 and 2 at 3.28 Å) [icosahedron]"}, "lowest_mixture_of_other_formulas": [{"formula": "YIrAl", "space_group": "Pnma", "share_of_atoms": 0.667, "formation_energy_eV_per_atom": -1.014, "structure_is_by_analogy": true}, {"formula": "Y2IrAl3", "space_group": "P6_3/mmc", "share_of_atoms": 0.333, "formation_energy_eV_per_atom": -0.832, "structure_is_from": "OQMD"}], "energy_above_that_mixture_meV_per_atom": -31}, "structure": {"cell": {"a": 9.468, "c": 8.526}, "sites": [["Y", "12k", 0.3263, 0, 0.0566], ["Ir", "4d", "1/3", "2/3", 0], ["Ir", "6g", 0.8251, 0, 0.25], ["Al", "2b", 0, 0, 0], ["Al", "12j", 0.1701, 0.6716, 0.25]], "relaxed_in": "r²SCAN", "before_relaxation": {"source": "a guess, made by putting other elements into another crystal's structure, and relaxing or resizing it with learned potentials", "space_group": "P6_3/mcm", "cell": {"a": 9.474, "c": 8.586}, "sites": [["Y", "12k", 0.3259, 0, 0.0561], ["Ir", "4d", "1/3", "2/3", 0], ["Ir", "6g", 0.8257, 0, 0.25], ["Al", "2b", 0, 0, 0], ["Al", "12j", 0.1699, 0.6725, 0.25]]}}, "notes_on_the_results": {"notes": ["The relaxed crystal is itself among the listed phases, one built by analogy with a form of Sc₆Ir₅Al₇.", "No lower state came from starting with parallel or opposed spins."]}, "run_times": {"relaxation_and_ground_state": ["The learned potential PET-MAD, first guess at the structure, which DFT may not use (36 atoms): 13 s on 4 vCPUs (AMD EPYC).", "r²SCAN single point, 12 runs: from 10 s (36 atoms, 4×4×4 k-mesh, light settings) to 1.9 min (72 atoms, 32 k-points, spin-polarised, light settings) on 16 vCPUs (Intel Xeon), summing to 8.0 min.", "r²SCAN relaxation (36 atoms, 80 k-points, 5 steps): 46 s on 16 vCPUs (Intel Xeon).", "r²SCAN single point with band energies (36 atoms, 5×5×5 k-mesh, bands at 60 k-points): 28 s on 16 vCPUs (AMD EPYC).", "r²SCAN single point with density of states (36 atoms, 36 k-points, 288-point k-mesh for the density of states): 36 s on 16 vCPUs (Intel Xeon).", "r²SCAN+SOC single point with density of states (36 atoms, 36 k-points, 288-point k-mesh for the density of states): 77 s on 16 vCPUs (Intel Xeon).", "Together these used 3.0 vCPU-hours."]}}